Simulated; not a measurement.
{"formula": "Li2Fe(AsO4)(CO3)", "space_group": "P2_1/m", "property": "Bader charges", "method": {"name": "r²SCAN+U (U = 2.5 eV on Fe), with Bader's analysis of the density", "program": "our DFT code", "known_error": "In our tests on over 100 crystals, our DFT code's and VASP's mean charges of an element differed by 0.01 e in the median, and by about 0.3 e at most, in perchlorates, where our DFT code's match a calculation with all the electrons."}, "notes": ["Sites are numbered by element in the order of the structure's list, and are given only where an element's atoms differ by 0.05 e or more.", "A Bader charge is not an oxidation state: in a salt it's usually smaller, and in an alloy it also counts how the atoms share the space.", "Our own script averages the atoms' charges, and gives any maximum of the density on a bond between two like atoms of a non-metal or metalloid to those atoms.", "The remaining notes are on the crystal's structure and ground state.", "In our tests on oxides, the gap in r²SCAN with a U missed measured ones by 0.5 eV on average, and was about as often too wide as too narrow.", "r²SCAN+U can choose the wrong magnetic order, or give one to a crystal that really has none."], "values": {"mean_charges_e": {"Li": 0.93, "Fe": 1.96, "C": 2.36, "As": 2.87, "O": -1.29}, "charges_of_unlike_sites_e": {"O1": -1.29, "O2": -1.28, "O3": -1.26, "O4": -1.36, "O5": -1.3, "O6": -1.27}, "mean_basin_volumes_Å3": {"Li": 3.6, "Fe": 7.9, "C": 3.5, "As": 7.5, "O": 16.2}}, "structure": {"cell": {"a": 5.061, "b": 6.53, "c": 8.529, "beta": 93.19}, "sites": [["Li", "4f", 0.2074, 0.0138, 0.2946], ["Fe", "2e", 0.7853, 0.25, 0.1561], ["C", "2e", 0.7398, 0.25, 0.4476], ["As", "2e", 0.2773, 0.25, 0.9196], ["O", "2e", 0.1695, 0.25, 0.104], ["O", "2e", 0.5421, 0.25, 0.3421], ["O", "2e", 0.6125, 0.25, 0.9454], ["O", "2e", 0.707, 0.25, 0.5924], ["O", "2e", 0.9722, 0.25, 0.3898], ["O", "4f", 0.1691, 0.0469, 0.8157]], "relaxed_in": "r²SCAN+U (U = 2.5 eV on Fe)", "starting_structure": "a calculated one from the Materials Project"}, "ground_state": {"method": "r²SCAN+U", "program": "our DFT code", "energy_above_hull_meV_per_atom": 41, "magnetic_order": "antiferromagnetic"}, "run_times": {"this_property": ["Our DFT code, r²SCAN+U single point with Bader charges (48 atoms, 72 k-points, spin-polarised): 2.4 min on 16 vCPUs (Intel Xeon)."]}}